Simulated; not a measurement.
{"formula": "MnFe4B2P", "space_group": "I4/mcm", "property": "vacancy", "of": {"defect": "Fe vacancy", "charge": 0}, "method": {"name": "r²SCAN supercell, relaxed in a fixed cell", "program": "dft", "known_error": "In 25 pure metals the vacancy's energy was 0.3 eV from the measured one on average and up to 1.1 eV off; no alloy or metallic compound was checked, and of magnetic compounds only two oxides, whose O vacancies were 0.3 and 0.9 eV too high."}, "notes": ["It is in a ferromagnetic supercell of 80 atoms that repeats every 10.1 Å.", "In the compound the chemical potential of Fe is at most its element's, and wherever it is lower, the vacancy costs less by as much.", "The remaining notes are on the crystal's structure and ground state.", "r²SCAN puts the magnetic metals Cr, Fe and Co too low in energy beside many of their compounds, so one that has been made can seem unstable, most of all where that element is among its competing phases.", "r²SCAN can give a metal moments that are too large, or that the real one lacks, and can choose the wrong order."], "values": {"formation_energy_with_its_atom_put_in_its_element_eV": 1.35, "the_same_with_no_atom_moved_eV": 1.57, "element_as": "ferromagnetic bcc Fe (space group Im-3m)", "change_of_net_moment_muB": -3.4}, "structure": {"cell": {"a": 5.515, "c": 10.255}, "sites": [["Mn", "4c", 0, 0, 0], ["Fe", "16l", 0.1686, 0.6686, 0.1407], ["B", "8h", 0.3829, 0.8829, 0], ["P", "4a", 0, 0, 0.25]], "relaxed_in": "r²SCAN", "starting_structure": "a calculated one from the Materials Project"}, "ground_state": {"method": "r²SCAN", "program": "dft", "energy_above_hull_meV_per_atom": 38, "magnetic_order": "ferromagnetic"}, "notes_on_the_results": {"notes": ["Relaxing moves the nearest atoms: 3 B by 0.01 Å inwards on average; 2 P by 0.10 Å inwards; 2 Mn by 0.09 Å inwards; 1 Fe by 0.02 Å inwards.", "A learned potential (PET-OMat) gave DFT its first guess, and found no other low minimum by pushing the atoms around this vacancy."]}, "run_times": {"this_property": ["The learned potential PET-OMat, relaxations of a supercell with a vacancy (79 atoms, 1 defect position): 29 s on 16 vCPUs (AMD EPYC).", "r²SCAN relaxation in a fixed cell, 2 runs (3×3×3 k-mesh, spin-polarised): 4.0 min (79 atoms, 5 steps) and 4.3 min (80 atoms, 4 steps) on 16 vCPUs.", "r²SCAN single point, 3 runs (spin-polarised): from 2.4 min (16 atoms, 960 k-points) to 17 min (79 atoms, 192 k-points) on 16 vCPUs (AMD EPYC), summing to 22 min.", "r²SCAN single point (16 atoms, 135 k-points, spin-polarised): 23 s on 4 vCPUs (AMD EPYC).", "Together these used 8.2 vCPU-hours.", "Its runs, timed or not, include those on the perfect crystal, but not any shared ones behind its element's energy."]}}